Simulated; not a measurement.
{"formula": "Rh(SO4)F", "space_group": "P-1", "property": "lattice thermal conductivity", "of": {"temperature_K": 300}, "method": {"name": "the phonons' Boltzmann equation with three-phonon, four-phonon and isotope scattering, and wave-like tunnelling between branches, on forces from r²SCAN", "program": "The DFT code, phono3py 4.13 and FourPhonon 1.3, with our own scripts for the force constants", "known_error": "In our test of r²SCAN near 300 K on 44 crystals that are bonded in three dimensions, it lay typically 13% above single crystals' measured values and 50% above polycrystals', and one in ten was off by a factor of 2."}, "notes": ["The crystal is taken as perfectly ordered, and any mixing of its elements on one kind of site, as in a solid solution, would usually lower the conductivity, and greatly if their masses differ widely.", "The conductivity is a mean over directions, for the perfect lattice as it is at 0 K, whether or not that survives to this temperature.", "The force constants were fitted to the forces in 142 randomly displaced supercells, with Born charges found by perturbation theory with r²SCAN.", "The strongest bonds set the cubic forces' share, which says little of a loosely held atom.", "The carriers' medians are weighted by the heat that each mode carries, and that of the free path needn't be the product of the other two. These medians follow whichever modes still carry the heat, so more scattering can raise them.", "Branches are counted from the lowest at each wavevector.", "The phonons' mesh has 567 wavevectors, and a listed mode's share of the heat is that of all its equivalent wavevectors together. The modes nearest Γ also stand for the longer waves that the mesh misses, so their shares, and those of the lowest frequencies, depend on the mesh. The four-phonon rates are sampled at random, so the lifetime and share of a mode that is scattered mostly that way can be far off.", "Tunnelling between branches is in the conductivity, and is left out of the shares of the heat and of the medians.", "An element's sites are numbered in the order in which the structure lists them.", "Wavevectors q are in the reciprocal axes of the conventional cell.", "The remaining notes are on the crystal's structure and ground state.", "In our tests on compounds of Rh, Ir, Pd, Pt or Au with oxygen or a halogen, the gap in r²SCAN was typically 30 to 50% narrower than HSE06's, which may itself be too wide."], "structure": {"cell": {"a": 5.039, "b": 5.185, "c": 7.211, "alpha": 68.28, "beta": 69.28, "gamma": 84.33}, "sites": [["Rh", "1a", 0, 0, 0], ["Rh", "1f", 0.5, 0, 0.5], ["S", "2i", 0.0646, 0.3628, 0.2646], ["O", "2i", 0.164, 0.6575, 0.1651], ["O", "2i", 0.1729, 0.2364, 0.4436], ["O", "2i", 0.1791, 0.2238, 0.1077], ["O", "2i", 0.2506, 0.6486, 0.65], ["F", "2i", 0.3774, 0.0716, 0.7692]], "relaxed_in": "r²SCAN", "starting_structure": "a calculated one from the Open Quantum Materials Database"}, "values": {"conductivity_W_per_m_K": 7.1, "conductivity_by_axis_W_per_m_K": {"a": 5.6, "b": 8.4, "c": 6.2}, "principal_conductivities_W_per_m_K": [5.0, 7.4, 9.0], "isotopically_pure_conductivity_W_per_m_K": 7.1, "conductivity_in_100_nm_grains_W_per_m_K": 4.5, "conductivity_by_axis_within_one_100_nm_grain_W_per_m_K": {"a": 3.8, "b": 5.1, "c": 4.1}, "frequency_below_which_heat_is_carried_in_100_nm_grains_cm-1": {"50%": 81, "90%": 250}, "percent_of_heat_by_the_lowest_three_branches_in_100_nm_grains": 70, "lattice_thermal_diffusivity_mm2_per_s": 3.1, "isochoric_heat_capacity_MJ_per_m3_K": 2.32, "heat_carriers": {"median_free_path_nm": 59, "median_speed_km_per_s": 3.3, "median_lifetime_ps": 15, "percent_of_heat_capacity_that_carries_half_the_heat": 0.65}, "frequency_below_which_heat_is_carried_cm-1": {"50%": 60, "90%": 186}, "percent_of_heat_by_frequency_cm-1": {"0 to 50": 40, "50 to 100": 38, "100 to 150": 10, "150 to 200": 3, "200 to 250": 3, "250 to 300": 1, "over 300": 5}, "percent_of_heat_by_branch": {"1": 26, "2": 36, "3": 19, "4": 4, "5": 2, "6": 1, "7 to 42": 12}, "modes_that_carry_the_most_heat": [{"branch": 3, "at": "q = (0, 0, 1/7)", "equivalent_wavevectors": 2, "frequency_cm-1": 41, "speed_km_per_s": 5.5, "lifetime_ps": 46, "percent_of_heat": 3.1}, {"branch": 2, "at": "q = (0, 1/9, 1/9)", "equivalent_wavevectors": 2, "frequency_cm-1": 32, "speed_km_per_s": 4.7, "lifetime_ps": 56, "percent_of_heat": 2.9}, {"branch": 2, "at": "q = (0, 0, 1/7)", "equivalent_wavevectors": 2, "frequency_cm-1": 32, "speed_km_per_s": 4.6, "lifetime_ps": 57, "percent_of_heat": 2.7}, {"branch": 2, "at": "q = (1/9, 0, 0)", "equivalent_wavevectors": 2, "frequency_cm-1": 27, "speed_km_per_s": 3.9, "lifetime_ps": 60, "percent_of_heat": 2.3}, {"branch": 3, "at": "q = (0, 1/9, −2/63)", "equivalent_wavevectors": 2, "frequency_cm-1": 57, "speed_km_per_s": 6.6, "lifetime_ps": 22, "percent_of_heat": 2.3}, {"branch": 2, "at": "q = (0, 1/9, −2/63)", "equivalent_wavevectors": 2, "frequency_cm-1": 28, "speed_km_per_s": 3.4, "lifetime_ps": 83, "percent_of_heat": 2.2}, {"branch": 1, "at": "q = (0, 1/9, −2/63)", "equivalent_wavevectors": 2, "frequency_cm-1": 24, "speed_km_per_s": 3.1, "lifetime_ps": 82, "percent_of_heat": 1.9}, {"branch": 1, "at": "q = (1/9, −1/9, 2/63)", "equivalent_wavevectors": 2, "frequency_cm-1": 32, "speed_km_per_s": 4.4, "lifetime_ps": 43, "percent_of_heat": 1.7}], "heat_capacity_weighted_anharmonic_linewidth_percent_of_frequency": 2.1, "cubic_forces_at_classical_thermal_displacements_percent_of_harmonic": 13, "four_phonon_percent_of_heat_carrying_phonons_scattering": 22, "tunnelling_percent_of_conductivity": 4}, "ground_state": {"method": "r²SCAN", "program": "dft", "energy_above_hull_meV_per_atom": 0, "magnetic_order": "none"}, "notes_on_the_results": {"notes": ["The direction of the lowest principal value lies 26° from a.", "The conductivity would be 40% higher without four-phonon scattering, and 1% lower in the relaxation-time approximation.", "Our own correction for the longest sound waves, which phono3py's mesh samples poorly, gives 15% of the conductivity.", "The grains' walls are taken to scatter every phonon. The conductivity in grains includes 0.31 W/(m K) of tunnelling, which was calculated again with the walls' scattering added to the modes' widths. The values by axis within one grain include tunnelling.", "Tunnelling isn't calculated again for the mean values without four-phonon scattering and with one isotope of each element, but is held at 0.30 W/(m K).", "By the fitted force constants, the lowest optical mode at Γ is 73 cm⁻¹, with 80% of its kinetic energy on O (43% on O3 and 27% on O1) and 12% on F; and the lowest mode of the waves that double the cell, at q = (0, 0, 1/2), is 54 cm⁻¹, with 56% of its kinetic energy on O (17% on O1 and 16% on O3), 23% on Rh (23% on Rh2) and 14% on S. A mode can be low because its atoms are heavy, so these shares needn't show which atom is held most loosely.", "A separate calculation of its harmonic spectrum, by frozen waves, found no imaginary mode at its own wavevectors."]}, "run_times": {"this_property": ["Drawing of randomly displaced supercells: 3 s on 4 vCPUs (AMD EPYC).", "r²SCAN single point, 146 runs: from 7 s (56 atoms, 12 k-points) to 26 s (70 atoms, 18 k-points) on 16 vCPUs, summing to 30 min.", "r²SCAN DFPT permittivity and Born charges with their ground state (14 atoms, 96 k-points, further k-points of its own for the field's response): 36 s on 16 vCPUs (AMD EPYC).", "phono3py and FourPhonon, phonon Boltzmann transport with three-phonon scattering and randomly sampled four-phonon processes, after a fit of force constants to given forces (14 atoms, 567 three-phonon q-points): 13 min on 16 vCPUs (AMD EPYC).", "Together these used 11 vCPU-hours."]}}